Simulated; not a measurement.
{"formula": "Ag5Zn4Sn", "space_group": "P4/mmm", "property": "orbital make-up of the electronic states", "method": {"name": "r²SCAN, with Löwdin's projections of the states", "program": "our DFT code", "known_error": "In our tests on 61 crystals, our DFT code and VASP agreed within 0.05 eV on a centre and 1 point on a share nine times in ten, but another choice of orbitals often changes a share by 10 to 60% of itself, and typically moves a centre by 0.1 eV, or by 0.3 for an early metal's d and 0.7 for a metal's p."}, "notes": ["Our DFT code projects the states on free atoms' orbitals, made orthogonal by Löwdin's method, and our own script averages over energy, so counts and shares are approximate.", "A shell's centre is the mean energy of the middle 80% of its filled states, over all its element's atoms, and its marks are the means around their 10% and 90% points. Its count includes its share of the bonds, so a formally empty shell has one too.", "In our tests against measurement (in arXiv:1505.05245 and arXiv:2007.11150), r²SCAN put the d states of Zn and Cd 1.6 to 3.2 eV too high.", "Energies are from the Fermi level, and states are counted down to −12 eV, or −17 for Zn 3d, Sn 5s and Sn 5p. A shell may have gaps between its marks, so its centre is a mean and needn't be a level. Weight in a distant band can pull a mark far out, and the centre too.", "Densities of states are of both spins, and are converged to about 5%, except beside narrow peaks and in dips. Those at the Fermi level are averaged over about 0.1 eV, so beside a steep edge they take in its tail.", "These states are calculated without spin–orbit coupling, which would split Sn 5p.", "The remaining notes are on the crystal's structure and ground state.", "r²SCAN puts grey tin, the reference for Sn, about 0.1 eV per atom too far below white tin, the metal (against the real difference in Mehl et al., arXiv:2010.07168). So a metal's formation energy can be about 0.1 eV too high for each Sn atom, as our fit to measured intermetallics also finds, with a wide scatter. That changes its energy above the hull only where elemental Sn is a competing phase."], "caution": "Some of these results are doubtful; see the notes after them.", "structure": {"cell": {"a": 3.039, "c": 18.245}, "sites": [["Ag", "1a", 0, 0, 0], ["Ag", "2g", 0, 0, 0.1837], ["Ag", "2g", 0, 0, 0.3685], ["Zn", "2h", 0.5, 0.5, 0.0922], ["Zn", "2h", 0.5, 0.5, 0.2768], ["Sn", "1d", 0.5, 0.5, 0.5]], "relaxed_in": "r²SCAN", "starting_structure": "a calculated one from the Alexandria database"}, "values": {"filled_shells": {"Ag 4d": {"electrons_per_atom": 9.9, "centre_eV": -5.31, "lower_mark_eV": -6.7, "upper_mark_eV": -4.4}, "Zn 3d": {"electrons_per_atom": 10.0, "centre_eV": -7.82, "lower_mark_eV": -8.1, "upper_mark_eV": -6.9}, "Sn 5s": {"electrons_per_atom": 1.6, "centre_eV": -7.06, "lower_mark_eV": -10.4, "upper_mark_eV": -1.6}, "Sn 5p": {"electrons_per_atom": 2.8, "centre_eV": -3.58, "lower_mark_eV": -8.0, "upper_mark_eV": -0.7}}, "states_at_the_fermi_level_per_eV_per_atom": 0.26, "mean_states_per_eV_per_atom_in_ranges_from_the_fermi_level": {"−1.5 to 0 eV": 0.28, "−0.3 to 0 eV": 0.28, "0 to 0.3 eV": 0.25, "0 to 1.5 eV": 0.26}, "shares_at_the_fermi_level_percent": {"Sn 5p": 13, "Ag 4d": 7, "Sn 5s": 3, "Zn 3d": 1, "the rest": 76}, "states_at_the_fermi_level_per_eV_per_atom_of_its_element": {"Ag 4d": 0.037, "Zn 3d": 0.004, "Sn 5s": 0.077, "Sn 5p": 0.34}}, "ground_state": {"method": "r²SCAN", "program": "our DFT code", "energy_above_hull_meV_per_atom": 59, "magnetic_order": "none"}, "notes_on_the_results": {"notes": ["Within 1.5 eV of the Fermi level the density of states, per eV and atom and averaged over about 0.1 eV, is highest (0.32) at +1.10 eV. Within 1.5 eV of the Fermi level it is lowest (0.21) at +0.80 eV.", "The rest of the states lies in shells that aren't named, such as most elements' outer s, or in no orbital, as between the atoms. At the Fermi level it is so large that the named shells are a poor description. Most metals' empty p shells aren't projected on, so their neighbours' counts and shares take in part of that weight."]}, "run_times": {"this_property": ["Our DFT code, r²SCAN single point with density of states (10 atoms, 432 k-points, 1,936-point k-mesh for the density of states): 18 s on 16 vCPUs (AMD EPYC)."]}}